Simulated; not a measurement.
{"formula": "LiCaAl3N4", "space_group": "I4_1/a", "property": "electric field gradients and quadrupole couplings", "method": {"name": "r²SCAN", "program": "dft", "known_error": "In our tests on 74 crystals, 83 quadrupole couplings of various elements lay typically 10% from the measured ones, and within 25% four times in five, though small ones can be far off."}, "notes": ["The gradients are for atoms at rest. Vzz is the tensor's principal value of largest size. A coupling is the size of eQVzz/h, for the isotope's tabulated quadrupole moment Q (Stone, IAEA, INDC(NDS)-0833, 2021). A site's number counts its element's sites in the structure's order.", "The remaining notes are on the crystal's structure and ground state.", "The gap in r²SCAN is typically 20 to 30% too narrow, by our tests."], "structure": {"origin_choice": 2, "cell": {"a": 11.144, "c": 12.831}, "sites": [["Li", "16f", 0.0154, 0.1042, 0.3158], ["Ca", "16f", 0.2327, 0.4941, 0.8157], ["Al", "16f", 0.0209, 0.0899, 0.0592], ["Al", "16f", 0.0223, 0.0854, 0.5662], ["Al", "16f", 0.0334, 0.0796, 0.8086], ["N", "16f", 0.0603, 0.4202, 0.9314], ["N", "16f", 0.0654, 0.4072, 0.6908], ["N", "16f", 0.0789, 0.4134, 0.1779], ["N", "16f", 0.0841, 0.4255, 0.4506]], "relaxed_in": "r²SCAN", "starting_structure": "a measured one from the Crystallography Open Database"}, "values": {"sites": {"Li": {"Vzz_1e21_V_per_m2": 0.25, "asymmetry": 0.48, "isotope": "7Li", "quadrupole_coupling_size_MHz": 0.246, "highest_NQR_line_MHz": 0.128}, "Ca": {"Vzz_1e21_V_per_m2": -3.66, "asymmetry": 0.39, "isotope": "43Ca", "quadrupole_coupling_size_MHz": 3.61, "highest_NQR_line_MHz": 0.762}, "Al1": {"Vzz_1e21_V_per_m2": 2.81, "asymmetry": 0.49, "Vzz_axis": "at right angles to c", "isotope": "27Al", "quadrupole_coupling_size_MHz": 9.95, "highest_NQR_line_MHz": 2.86}, "Al2": {"Vzz_1e21_V_per_m2": 2.23, "asymmetry": 0.55, "Vzz_axis": "at 82° to its shortest bond (to N)", "isotope": "27Al", "quadrupole_coupling_size_MHz": 7.92, "highest_NQR_line_MHz": 2.26}, "Al3": {"Vzz_1e21_V_per_m2": 2.31, "asymmetry": 0.42, "Vzz_axis": "at 79° to its shortest bond (to N)", "isotope": "27Al", "quadrupole_coupling_size_MHz": 8.2, "highest_NQR_line_MHz": 2.38}, "N1": {"Vzz_1e21_V_per_m2": -1.49, "asymmetry": 0.54, "isotope": "14N", "quadrupole_coupling_size_MHz": 0.737, "highest_NQR_line_MHz": 0.651}, "N2": {"Vzz_1e21_V_per_m2": -0.169, "asymmetry": 0.62, "isotope": "14N", "quadrupole_coupling_size_MHz": 0.083, "highest_NQR_line_MHz": 0.075}, "N3": {"Vzz_1e21_V_per_m2": 1.23, "asymmetry": 0.57, "isotope": "14N", "quadrupole_coupling_size_MHz": 0.606, "highest_NQR_line_MHz": 0.541}, "N4": {"Vzz_1e21_V_per_m2": -0.92, "asymmetry": 0.58, "isotope": "14N", "quadrupole_coupling_size_MHz": 0.453, "highest_NQR_line_MHz": 0.406}}}, "ground_state": {"method": "r²SCAN", "program": "dft", "energy_above_hull_meV_per_atom": 11, "magnetic_order": "none"}, "notes_on_the_results": {"notes": ["By Löwdin's projections, Al1's p orbital along the axis of Vzz holds 0.46 electrons, and the two across it 0.51 each on average; Al2's p orbital along the axis of Vzz holds 0.46 electrons, and the two across it 0.49 each on average; Al3's p orbital along the axis of Vzz holds 0.47 electrons, and the two across it 0.50 each on average. These counts move charge from anions to cations, so they compare only between sites with like neighbours, and to about 0.03 electron. In our tests an imbalance of under 0.2 electron followed the gradient poorly."]}, "run_times": {"this_property": ["r²SCAN single point with electric field gradients (72 atoms, 4×4×4 k-mesh): 17 s on 16 vCPUs (AMD EPYC).", "r²SCAN single point (72 atoms, 4×4×4 k-mesh): 35 s on 16 vCPUs (AMD EPYC).", "Together these used 14 vCPU-minutes."]}}